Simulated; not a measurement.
{"formula": "Tl2BaCeF8", "space_group": "Pmmm", "property": "electric field gradients and quadrupole couplings", "method": {"name": "r²SCAN", "program": "dft", "known_error": "In our tests on 74 crystals, 83 quadrupole couplings of various elements lay typically 10% from the measured ones, and within 25% four times in five, though small ones can be far off."}, "notes": ["The gradients are for atoms at rest. Vzz is the tensor's principal value of largest size. A coupling is the size of eQVzz/h, for the isotope's tabulated quadrupole moment Q (Stone, IAEA, INDC(NDS)-0833, 2021). A site's number counts its element's sites in the structure's order.", "Spin–orbit coupling is left out, which can move the gradients at and beside Tl and Ce. In our tests it moved some heavy elements' by next to nothing, and Bi's in Bi₂Se₃ by over half.", "We haven't compared a gradient at Tl with measurement, so the known error doesn't cover it.", "The remaining notes are on the crystal's structure and ground state.", "Without spin–orbit coupling, the gap in r²SCAN of a halide of Tl or Pb is typically about 10% too narrow."], "values": {"sites": {"Tl": {"Vzz_1e21_V_per_m2": 9.32, "asymmetry": 0.33}, "Ba": {"Vzz_1e21_V_per_m2": 6.45, "asymmetry": 0.6, "Vzz_axis": "along c", "isotope": "137Ba", "quadrupole_coupling_size_MHz": 36.8, "highest_NQR_line_MHz": 19.5}, "Ce": {"Vzz_1e21_V_per_m2": -12.1, "asymmetry": 0.43}, "F1": {"Vzz_1e21_V_per_m2": -0.87, "asymmetry": 0.36}, "F2": {"Vzz_1e21_V_per_m2": 4.09, "asymmetry": 0.62}, "F3": {"Vzz_1e21_V_per_m2": 3.66, "asymmetry": 0.23}}}, "structure": {"cell": {"a": 4.08, "b": 6.609, "c": 8.391}, "sites": [["Tl", "2q", 0, 0, 0.2472], ["Ba", "1f", 0.5, 0.5, 0], ["Ce", "1h", 0.5, 0.5, 0.5], ["F", "2m", 0, 0.2543, 0], ["F", "2n", 0, 0.3155, 0.5], ["F", "4v", 0.5, 0.2998, 0.2886]], "relaxed_in": "r²SCAN", "starting_structure": "a calculated one from the Alexandria database"}, "ground_state": {"method": "r²SCAN", "program": "dft", "energy_above_hull_meV_per_atom": 25, "magnetic_order": "none"}, "run_times": {"this_property": ["r²SCAN single point with electric field gradients (12 atoms, 168 k-points): 53 s on 4 vCPUs (Intel Xeon)."]}}